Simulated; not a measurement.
{"formula": "Rb2CuPuBr6", "space_group": "C2/m", "property": "effective masses", "method": {"name": "r²SCAN+rVV10 without spin–orbit coupling or phonons, as the bare bands' conductivity masses, averaged over each edge's carriers at 300 K", "program": "The DFT code and BoltzTraP2 26.3.1"}, "notes": ["A carrier's mass is the harmonic mean over directions.", "The distance to the next band is the least at one k-point, among the states within 0.1 eV of the edge.", "The moments are held in their order, which a real crystal may have lost at 300 K. Another order, even of nearly the same energy, can halve or double a heavy mass.", "Values are capped at 50 mₑ. A heavier mass is only rough, and the interpolation's noise can make it far too light.", "In reality an actinide's 5f bands are much changed by spin–orbit coupling and by correlation, which are left out, so the figures for any edge that is made of them are only a rough guide.", "The remaining notes are on the crystal's structure and ground state.", "r²SCAN binds monovalent Cu in halides too weakly against divalent Cu and the metal, by 0.3 to 0.5 eV for each Cu atom in our tests against measurement. So it makes the real CuCl, CuBr and CuI unstable, and halides with less Cu too stable.", "A partly filled 5f shell has several states in r²SCAN, and a calculation can end in one that is up to 0.1 eV per atom above the lowest, with another gap and another ranking of the magnetic orders. An order of the 5f electrons can distort a crystal far more here than it really does: in our tests it strained a cubic one by 3.5%.", "r²SCAN puts the filled 5f levels of plutonium too high and the empty ones too low, so the real gap may be much wider than r²SCAN's, as it was by 1.5 to 2 eV in our tests of three dioxides.", "With spin–orbit coupling a gap in r²SCAN+rVV10 is usually too narrow, so it needn't be nearer the real one than the gap without.", "r²SCAN+rVV10 can choose the wrong magnetic order, or give one to a crystal that really has none."], "caution": "Some of these results are doubtful; see the notes after them.", "values": {"electron_mass_mₑ": 19, "electron_masses_by_direction_mₑ": {"along b": 13, "along c": 13, "normal to the bc plane": "over 50"}, "electron_density_of_states_mass_mₑ": 14, "effective_density_of_conduction_states_at_300_K_per_cm3": 1.3e+21, "distance_to_the_next_conduction_band_of_its_spin_eV": 0.0, "hole_mass_mₑ": 19, "hole_masses_by_direction_mₑ": {"along c": 6.7, "along b": "over 50", "normal to the bc plane": "over 50"}, "hole_density_of_states_mass_mₑ": 9.9, "effective_density_of_valence_states_at_300_K_per_cm3": 7.8e+20, "distance_to_the_next_valence_band_of_its_spin_eV": 0.21}, "structure": {"cell": {"a": 12.638, "b": 7.78, "c": 6.705, "beta": 95.39}, "sites": [["Rb", "4i", 0.3509, 0, 0.2413], ["Cu", "2a", 0, 0, 0], ["Pu", "2c", 0, 0, 0.5], ["Br", "4i", 0.1573, 0, 0.8402], ["Br", "8j", 0.1048, 0.2608, 0.2962]], "relaxed_in": "r²SCAN+rVV10", "starting_structure": "a calculated one from the Alexandria database"}, "ground_state": {"method": "r²SCAN+rVV10", "program": "dft", "energy_above_hull_meV_per_atom": 58, "magnetic_order": "antiferromagnetic", "kind_of_order_is_decided_in_this_method": false}, "notes_on_the_results": {"notes": ["Electrons: 12.6 mₑ along b, 12.8 along c and 780 normal to the bc plane, with a harmonic mean of 18.9. Their density-of-states mass, with all bands and valleys, is 14.0 mₑ. At the edge's own wavevector, the next band of its spin lies 0.10 eV higher. Among the states within 0.1 eV of the edge, that vertical distance falls to zero.", "Holes: 6.72 mₑ along c, 110 along b and 2800 normal to the bc plane, with a harmonic mean of 19.0. Their density-of-states mass, with all bands and valleys, is 9.87 mₑ. At the edge's own wavevector, the next band of its spin lies 0.25 eV lower. Among the states within 0.1 eV of the edge, that vertical distance falls to about 0.21 eV.", "The gap of these bands, 1.01 eV, is well under HSE06's, 3.05, so their edges may be other states than the real ones, or have other shapes.", "The magnetic cell is twice as large as the crystal's primitive cell. That folds the bands, so the next band can be the same one, brought from another wavevector.", "The remaining notes are on the crystal's structure and ground state.", "The crystal's relaxation began in space group P-3m1 with 10 atoms in the primitive cell, and didn't keep that symmetry.", "The ground state's moments on plutonium are the spins alone, without the orbital moments that spin–orbit coupling brings. The real moments on plutonium, and their order, may be quite different, or they may vanish.", "The magnetic order is undecided, since the lowest states are too close to rank with confidence."], "on_the_method": {"known_error": "We have no test on magnets or on bands as narrow as its electrons' and holes', whose masses depend strongly on the functional, and whose real carriers often hop as small polarons."}}, "run_times": {"this_property": ["r²SCAN+rVV10 single point with band energies, 4 runs (20 atoms, 72 k-points, spin-polarised): from 2.3 min (bands at 28 k-points) to 4.3 min (bands at 320 k-points) on 16 vCPUs (Intel Xeon), summing to 14 min.", "BoltzTraP2, band interpolation and Boltzmann transport (20 atoms, 14 bands, 184 irreducible k-points): 4 s on 4 vCPUs (AMD EPYC).", "Together these used 3.7 vCPU-hours."]}}